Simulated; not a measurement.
{"formula": "CoRh2Pt3", "space_group": "P2_1/m", "property": "magnetocrystalline anisotropy and orbital moments", "method": {"name": "r²SCAN with spin–orbit coupling, in the projected form, by second variation, summed by tetrahedra, without the spins' canting", "program": "dft", "known_error": "On 20 ferromagnetic metals in our tests, given their measured structures and orders, it had the measured easy direction for 16 and the anisotropy constant within a factor of two for 10, but another order can reverse its sign. r²SCAN has no unique form for spins that can tilt. On 60 random magnets with small cells, in the DFT code but with smearing, older PAW data and coarser k-meshes, the spin–orbit part in its multicollinear form, which we trust less, differed from the projected form's by a median of 21%, and had the other sign for 6."}, "notes": ["The anisotropy field is 2K/M, the magnetic hardness is √(K/μ₀M²), and the bound on the energy product is for a coercivity as large as that field.", "With so heavy an element, second variation can be a third off a self-consistent result.", "The anisotropy is for 0 K, and includes the dipolar energy. We haven't tested the orbital moments against measurements.", "An element's sites are numbered as they come in the structure.", "The remaining notes are on the crystal's structure and ground state.", "r²SCAN puts the magnetic metals Cr, Fe and Co too low in energy beside many of their compounds, so one that has been made can seem unstable, most of all where that element is among its competing phases.", "The magnetic orders were compared without spin–orbit coupling, which is strong on Rh, and can change which is lowest.", "r²SCAN can give a metal moments that are too large, or that the real one lacks, and can choose the wrong order."], "values": {"anisotropy_constant_MJ_per_m3": 0.77, "anisotropy_energy_meV_per_magnetic_atom": 0.41, "easy_axis": "[1 0 −0.22]", "hard_axis": "[102]", "direction_is_clear_of_the_k_point_error": true, "anisotropy_field_T": 3.0, "magnetic_hardness_parameter": 1.5, "bound_on_the_energy_product_kJ_per_m3": 86, "spin_magnetisation_T": 0.66, "orbital_moments_μB": {"spins along [1 0 −0.22]": {"Co": 0.074, "Rh1": 0.056, "Rh2": 0.071, "Pt1": 0.072, "Pt2": 0.046, "Pt3": 0.068}, "spins along b": {"Co": 0.071, "Rh1": 0.064, "Rh2": 0.055, "Pt1": 0.063, "Pt2": 0.066, "Pt3": 0.053}}}, "structure": {"cell": {"a": 5.45, "b": 3.836, "c": 8.192, "beta": 90.65}, "sites": [["Co", "2e", 0.1278, 0.25, 0.2456], ["Rh", "2e", 0.1206, 0.25, 0.9207], ["Rh", "2e", 0.6253, 0.25, 0.5866], ["Pt", "2e", 0.1213, 0.25, 0.5819], ["Pt", "2e", 0.63, 0.25, 0.2523], ["Pt", "2e", 0.6328, 0.25, 0.911]], "relaxed_in": "r²SCAN", "starting_structure": "a calculated one from the Alexandria database"}, "ground_state": {"method": "r²SCAN", "program": "dft", "energy_above_hull_meV_per_atom": 24, "magnetic_order": "ferromagnetic"}, "notes_on_the_results": {"notes": ["Spin–orbit coupling is added to the collinear state by second variation. In r²SCAN the spin moments within atomic spheres are Co 2.31, Rh1 0.79, Rh2 0.92, Pt1 0.33, Pt2 0.31, Pt3 0.35 μB. The magnetic atoms are taken to be those of Co.", "The easiest direction is [1 0 −0.22]. Spins along b cost 0.41 meV per magnetic atom more, and along [102], the hardest, 1.08. The barrier between the first two is K = 0.77 MJ/m³, to within about 0.18 from the k-points and how they are summed.", "In meV per magnetic atom, the energy along b less that along [1 0 −0.22] is made of +0.62 from spin–orbit coupling in second variation with smearing, −0.19 from removing the smearing and −0.02 from the dipolar fields between the atoms (without a sample's shape). Half the change in each element's spin–orbit energy is Co −0.11, Rh −0.74, Pt +1.73. That splits what two elements cause together equally between them, and would add up to the first part if second order were exact. Here the shares add up to +0.89, which is far from it, so they are at best a rough guide to which element causes the anisotropy.", "Orbital moments are means over a site's atoms, projected on orthogonalised (Löwdin) atomic orbitals, in second variation, and positive where parallel to the atom's spin.", "The dipolar part is summed over the spin density of the run without spin–orbit coupling. It leaves out each atom's field on itself, taking an atom to be all the points that lie nearest to it.", "In its projected form, r²SCAN sees the spin density only along the direction that is being tested, so a tilt of the spins away from that direction has no exchange field. Symmetry lets the spins cant when they lie along some of these directions. The projected form leaves out the energy of that canting, which can exceed the whole anisotropy, and reverse its sign.", "The finest k-mesh has 6,804 points. The directions' energies are summed on it by tetrahedra, which have no smearing but converge more slowly with the k-mesh. The density, the spin and orbital moments and the elements' shares have a Gaussian smearing of 0.1 eV. The PAW data and the cutoff, of 627 eV, are the defaults of the DFT code."]}, "run_times": {"this_property": ["r²SCAN single point (12 atoms, 252 k-points, spin-polarised): 2.5 min on 8 vCPUs (Intel Xeon).", "NumPy and SciPy, dipolar sum over the spin density: 12 s on 8 vCPUs (Intel Xeon).", "r²SCAN single point with force-theorem magnetic anisotropy, continued from the converged state, 2 runs (12 atoms, 252 k-points, spin-polarised): 17 min (2,016-point k-mesh for the non-self-consistent bands) and 40 min (6,804-point k-mesh for the non-self-consistent bands) on 8 vCPUs (Intel Xeon).", "Together these used 8.0 vCPU-hours."]}}